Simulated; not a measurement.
{"formula": "ZrOTe", "space_group": "P4/nmm", "property": "electronic permittivity and Born charges", "method": {"name": "HSE06 perturbation theory, with the ions held, on the structure from r²SCAN+rVV10", "program": "dft", "known_error": "In our tests of HSE06 on 19 crystals without moments, the electronic permittivity was typically 2% from the measured one, and at worst 35% too low."}, "notes": ["Those differ slightly, which adds to the error of any difference between the runs, and can by itself fail a check.", "The indices and the reflectance, at normal incidence, hold well below the gap and above the vibrations, and the polarisability is by Clausius and Mossotti's relation. A single permittivity is a mean over directions, and the single index and the reflectance follow from the mean electronic permittivity. The principal indices are listed lowest first, and the birefringence is their spread.", "Tensors have x along a and y in the plane of a and b, and a Born tensor is that of the atom at its site's listed position, with a row for each direction of the field.", "The structure's stability wasn't tested in HSE06.", "The values leave out spin–orbit coupling.", "The remaining notes are on the crystal's structure and ground state.", "With spin–orbit coupling a gap in r²SCAN+rVV10 is usually too narrow, so it needn't be nearer the real one than the gap without."], "caution": "Some of these results are doubtful; see the notes after them.", "values": {"electronic_permittivity": 9.66, "refractive_index": 3.11, "principal_refractive_indices": [2.629, 3.323, 3.323], "birefringence": 0.694, "reflectance_below_the_gap": 0.263, "electronic_polarisability_Å3_per_formula_unit": 10.6, "electronic_permittivity_tensor": [[11.0, 0, 0], [0, 11.0, 0], [0, 0, 6.91]], "born_charges_e": [{"site": "Zr", "mean": 4.83, "tensor": [[5.3, 0, 0], [0, 5.3, 0], [0, 0, 3.88]]}, {"site": "O", "mean": -2.94, "tensor": [[-2.75, 0, 0], [0, -2.75, 0], [0, 0, -3.34]]}, {"site": "Te", "mean": -1.88, "tensor": [[-2.55, 0, 0], [0, -2.55, 0], [0, 0, -0.55]]}]}, "structure": {"origin_choice": 2, "cell": {"a": 3.646, "c": 8.987}, "sites": [["Zr", "2c", 0.25, 0.25, 0.1334], ["O", "2a", 0.75, 0.25, 0], ["Te", "2c", 0.25, 0.25, 0.6818]], "relaxed_in": "r²SCAN+rVV10", "starting_structure": "a calculated one from the Alexandria database"}, "ground_state": {"method": "r²SCAN+rVV10", "program": "dft", "energy_above_hull_meV_per_atom": 21, "magnetic_order": "none"}, "notes_on_the_results": {"notes": ["The field's first k-mesh was too coarse, so HSE06's response is from a finer one.", "Where the gap without exact exchange is narrow or closed, as it is here, HSE06's electronic permittivity can be far off.", "The remaining notes are on the crystal's structure and ground state.", "At its size, the gap in r²SCAN+rVV10 is typically 20 to 40% too narrow, by our tests, and can be under half the real one."]}, "run_times": {"this_property": ["HSE06 single point (6 atoms, 72 k-points): 12 s on 16 vCPUs (AMD EPYC).", "HSE06 DFPT permittivity and Born charges with their ground state (6 atoms, 72 k-points): 4.5 min on 16 vCPUs (AMD EPYC).", "r²SCAN DFPT permittivity and Born charges with their ground state (6 atoms, 72 k-points): 51 s on 4 vCPUs (AMD EPYC).", "r²SCAN DFPT permittivity and Born charges with their ground state (6 atoms, 196 k-points, 1,176-point k-mesh for the density and further k-points of its own for the field's response): 55 s on 4 vCPUs (AMD EPYC 9R45).", "HSE06 DFPT permittivity and Born charges with their ground state (6 atoms, 288 k-points, further k-points of its own for the field's response): 70 s on 32 vCPUs (AMD EPYC).", "Together these used 2.0 vCPU-hours."]}}